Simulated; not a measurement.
{"formula": "C3H11NO7P2Zn", "space_group": "P-1", "property": "large polarons", "method": {"name": "r²SCAN+rVV10, by Fröhlich's model and Feynman's solution of it, from the band masses, the Born charges and the vibrations at Γ, with the response to a field in r²SCAN", "program": "dft", "known_error": "In our tests on six simple semiconductors and halides, the electrons' coupling lay within 20% of the value that follows from measurements in five (listed by Devreese, arXiv:cond-mat/0004497) and was half of it in CuCl (whose measured phonon we took from memory), and holes, edges of d or f bands and compounds of Pb, Bi or Po weren't tested."}, "notes": ["Masses are in electron masses, at the polar phonons' energy from each band edge, and α is the Fröhlich coupling. The model leaves out short-range forces, which can trap a carrier whatever its α.", "The remaining notes are on the crystal's structure and ground state.", "The gap in r²SCAN+rVV10 is typically 20 to 30% too narrow, by our tests."], "caution": "Some of these results are doubtful; see the notes after them.", "values": {"electron_frohlich_coupling": 2.81, "electron_polaron_binding_meV": 173, "electron_polaron_mass_m_e": 1.2, "hole_frohlich_coupling": 10.2, "hole_polaron_binding_meV": null, "hole_polaron_mass_m_e": null, "mean_longitudinal_polar_phonon_meV": 59}, "structure": {"cell": {"a": 7.507, "b": 7.834, "c": 8.453, "alpha": 89.98, "beta": 64.74, "gamma": 82.3}, "sites": [["N", "2i", 0.1002, 0.2541, 0.2802], ["H", "2i", -0.0011, 0.3447, 0.0952], ["H", "2i", 0.0132, 0.0544, 0.1741], ["H", "2i", 0.0765, 0.2957, 0.4065], ["H", "2i", 0.1125, -0.0109, 0.3265], ["H", "2i", 0.1328, 0.8929, 0.5965], ["H", "2i", 0.1762, 0.6129, 0.6835], ["H", "2i", 0.2552, 0.7265, -0.0101], ["H", "2i", 0.3005, 0.627, 0.3381], ["H", "2i", 0.3364, 0.1416, 0.0468], ["H", "2i", 0.361, 0.3505, 0.1063], ["H", "2i", 0.4566, 0.4735, 0.3471], ["Zn", "2i", 0.4182, 0.2301, 0.6373], ["C", "2i", 0.0205, 0.6125, 0.7751], ["C", "2i", 0.0169, 0.0882, 0.2974], ["C", "2i", 0.3172, 0.2269, 0.1569], ["P", "2i", 0.0318, 0.609, 0.221], ["P", "2i", 0.4858, 0.1386, 0.2512], ["O", "2i", 0.0664, 0.6517, 0.3787], ["O", "2i", 0.142, 0.2797, 0.7936], ["O", "2i", 0.2231, 0.6084, 0.0476], ["O", "2i", 0.3102, 0.8783, 0.9002], ["O", "2i", 0.4257, 0.9688, 0.3311], ["O", "2i", 0.4417, 0.5954, 0.318], ["O", "2i", 0.4536, 0.273, 0.3984]], "relaxed_in": "r²SCAN+rVV10", "starting_structure": "a measured one from the Crystallography Open Database"}, "ground_state": {"method": "r²SCAN+rVV10", "program": "dft", "energy_above_hull_meV_per_atom": 112, "magnetic_order": "none"}, "notes_on_the_results": {"notes": ["ε∞ is 2.57 and ε₀ is 5.35, and 1/ε∞ − 1/ε₀, as a mean over directions, is 0.199. The longitudinal polar modes that screen most lie between 19 and 268 meV. One mean stands for them only roughly.", "Electrons, at Γ: the conductivity mass is 0.69, and α uses ⟨√m⟩² = 0.69. Summed over the polar modes, α is 2.81, and with a mean phonon of 59 meV the length √(ħ/2mω) is 9.6 Å. The polaron is bound by 173 meV, and its mass is 1.2.", "Holes, at Γ: the conductivity mass is 7.4, and α uses ⟨√m⟩² = 9.3. Summed over the polar modes, α is 10.16, and with a mean phonon of 58 meV the length √(ħ/2mω) is 2.6 Å. The polaron is bound by 806 meV, and its mass is 2100. With the band's anisotropy, the coupling is taken to add to the polaron's mass as α = 12.05 would in a round band. By direction and band, the masses run from about 4.8 to 42 or more, so one mass stands for them only roughly. The polaron's binding and mass count as no value, since so strongly coupled a carrier may well trap itself and hop, which a large polaron's model doesn't describe."]}, "run_times": {"this_property": ["r²SCAN+rVV10 finite-difference Γ-point phonons with their ground state (50 atoms, 3×3×3 k-mesh): 25 min on 16 vCPUs (Intel Xeon).", "r²SCAN DFPT permittivity and Born charges with their ground state (50 atoms, 3×3×3 k-mesh, further k-points of its own for the field's response): 52 s on 16 vCPUs (Intel Xeon).", "r²SCAN+rVV10 single point with band energies (50 atoms, 3×3×3 k-mesh, bands at 189 k-points): 47 s on 16 vCPUs (Intel Xeon).", "Together these used 7.1 vCPU-hours."]}}